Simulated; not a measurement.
{"formula": "Sr2InRhO6", "space_group": "P2_1/c", "property": "magnetic ordering temperature, exchange couplings and magnons", "method": {"name": "r²SCAN fit to collinear orders' energies, with a classical Monte Carlo", "program": "The DFT code and UppASD 6.0.2", "known_error": "On insulators in our tests, it came within a quarter of the measured ordering temperature for 8 of 17, and was mostly too high."}, "notes": ["These values belong to the calculated collinear order, which may well not be the real one, and another order would have others.", "The couplings are from the energies of collinear orders, with the relaxed crystal held. 17 runs were made, in cells of up to 40 atoms. The k-meshes have 36 to 72 points.", "The Curie–Weiss temperature is much rougher than an ordering temperature, and can have the wrong sign where couplings compete.", "A coupling's neighbours are the number of such pairs that an atom of its first site has, on average.", "With the same couplings, quantum spins S would have mean-field and Curie–Weiss temperatures (S + 1)/S times as large as these classical ones.", "The remaining notes are on the crystal's structure and ground state.", "r²SCAN can choose the wrong magnetic order, or give one to a crystal that really has none."], "caution": "Some of these results are doubtful; see the notes after them.", "structure": {"cell": {"a": 5.674, "b": 5.7, "c": 9.81, "beta": 124.75}, "sites": [["Sr", "4e", 0.2566, 0.0327, 0.751], ["In", "2a", 0, 0, 0], ["Rh", "2d", 0.5, 0, 0.5], ["O", "4e", 0.1887, 0.0186, 0.2592], ["O", "4e", 0.2673, 0.702, 0.0336], ["O", "4e", 0.3356, 0.2235, 0.0413]], "relaxed_in": "r²SCAN", "starting_structure": "a calculated one from the Alexandria database"}, "values": {"neel_temperature_K": null, "mean_field_temperature_K": null, "curie_weiss_temperature_K": 6.1, "model_keeps_the_order": null, "magnon_bandwidth_meV": null, "mean_spins_with_what_they_induce_μB": {"Rh": 2.0}, "chief_couplings": [{"pair": "Rh–Rh", "distance_Å": 5.67, "neighbours": 2, "spins": "opposed", "J_meV": -1.45}, {"pair": "Rh–Rh", "distance_Å": 5.67, "neighbours": 4, "spins": "half opposed", "J_meV": 0.89}, {"pair": "Rh–Rh", "distance_Å": 5.71, "neighbours": 2, "spins": "opposed", "J_meV": -1.8}, {"pair": "Rh–Rh", "distance_Å": 5.71, "neighbours": 4, "spins": "half opposed", "J_meV": 1.42}, {"pair": "Rh–Rh", "distance_Å": 8.04, "neighbours": 2, "spins": "parallel", "J_meV": -0.57}]}, "ground_state": {"method": "r²SCAN", "program": "dft", "energy_above_hull_meV_per_atom": 0, "magnetic_order": "antiferromagnetic", "kind_of_order_is_decided_in_this_method": false}, "notes_on_the_results": {"notes": ["They are fitted to E = −Σ J e·e over pairs of unit vectors, so a positive J favours parallel spins. There are 6 couplings, out to 8.1 Å, which take in those of longer bonds. Of the couplings, 1 is too small to tell from none, and taken as none. The fit misses the energies by 0.62 meV per spin, where those energies span 11 meV per spin. So large a misfit could hide weak couplings that matter, so the results are rough.", "All of one atom's couplings add up to: Rh +5.36 meV. In such a sum each counts as positive where it favours this order. In the model, parallel spins lie 1.9 meV per spin above this order, with the structure held.", "Cooled in UppASD, the model ends in a spiral or canted state, 0.12 meV per spin below this order. That gain is 4.3% of the cooled state's energy. In that state the Rh–Rh pairs at 5.67 Å that are opposed in this order have a mean cosine of −0.06, and the Rh–Rh pairs at 5.71 Å that are opposed in this order have a mean cosine of −0.04. The gain is under twice what the fit misses its own energies by, so it doesn't show which state is really lower.", "In a classical Monte Carlo (UppASD) the cooled state orders at 7.4 K, against 22 K in mean field. Since that state isn't the collinear order that was calculated, neither of its temperatures is given as a value.", "The remaining notes are on the crystal's structure and ground state.", "The magnetic order is undecided, since the lowest states are too close to rank with confidence.", "Without a U, the gap in r²SCAN of a compound with moments on an open d shell can be several times too narrow.", "The ground state leaves out spin–orbit coupling, which is strong on Rh, and can change or remove the moments, and with them the order and any gap."]}, "run_times": {"this_property": ["r²SCAN single point, 17 runs (spin-polarised): from 15 s (20 atoms, 72 k-points) to 38 s (40 atoms, 36 k-points) on 16 vCPUs (AMD EPYC), summing to 7.2 min.", "UppASD, classical Heisenberg Monte Carlo temperature scan with the model's ground state (4 spins and 28 couplings per cell, supercells of some thousands of spins): 43 s on 16 vCPUs (AMD EPYC).", "Together these used 2.1 vCPU-hours."]}}